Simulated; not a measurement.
{"formula": "Ti2CoRhSb2", "space_group": "Pm", "property": "band gap", "method": {"name": "HSE06, without phonons or spin–orbit coupling, but for the values that name the coupling", "program": "dft", "known_error": "In our tests on eight compounds of Cr, Fe, Co or Ni without moments, HSE06's gap was always wider than the measured one, by 0.5 to 2.3 eV, about as much as it lay above plain r²SCAN's."}, "notes": ["In our tests on eight semiconductors of Ru or Ir, HSE06's gaps were 0.3 eV wider than measured on average, and r²SCAN's were the nearer in six.", "The change that spin–orbit coupling makes to the gap is from HSE06 made self-consistent with it.", "Coordinates of k are in the reciprocal axes of the conventional cell.", "The remaining notes are on the crystal's structure and ground state.", "r²SCAN puts the magnetic metals Cr, Fe and Co too low in energy beside many of their compounds, so one that has been made can seem unstable, most of all where that element is among its competing phases."], "structure": {"cell": {"a": 7.336, "b": 4.224, "c": 14.042, "beta": 99.83}, "sites": [["Ti", "1a", 0, 0, 0], ["Ti", "1a", 0.2436, 0, 0.7512], ["Ti", "1a", 0.492, 0, 0.5024], ["Ti", "1a", 0.7458, 0, 0.2432], ["Ti", "1b", 0.0031, 0.5, 0.5034], ["Ti", "1b", 0.2449, 0.5, 0.2435], ["Ti", "1b", 0.4998, 0.5, 0.0028], ["Ti", "1b", 0.7563, 0.5, 0.7546], ["Co", "1a", 0.1854, 0, 0.5651], ["Co", "1a", 0.6863, 0, 0.0624], ["Co", "1a", 0.9398, 0, 0.8156], ["Co", "1b", 0.1857, 0.5, 0.0611], ["Rh", "1a", 0.4317, 0, 0.3087], ["Rh", "1b", 0.4362, 0.5, 0.8147], ["Rh", "1b", 0.6861, 0.5, 0.5661], ["Rh", "1b", 0.9354, 0.5, 0.3092], ["Sb", "1a", 0.1234, 0, 0.3808], ["Sb", "1a", 0.3706, 0, 0.1181], ["Sb", "1a", 0.6344, 0, 0.8791], ["Sb", "1a", 0.8828, 0, 0.6307], ["Sb", "1b", 0.1179, 0.5, 0.878], ["Sb", "1b", 0.3641, 0.5, 0.6248], ["Sb", "1b", 0.6231, 0.5, 0.3758], ["Sb", "1b", 0.8721, 0.5, 0.1183]], "relaxed_in": "r²SCAN", "starting_structure": "a calculated one from the Open Quantum Materials Database"}, "values": {"band_gap_eV": 1.09, "gap_type": "indirect", "valence_top_at": "Γ", "conduction_bottom_at": "zone-boundary point k = (0.5, 0.5, −0.5)", "least_direct_gap_eV": 1.22, "least_direct_gap_at": "Γ", "band_gap_with_spin_orbit_eV": 1.06, "least_direct_gap_with_spin_orbit_eV": 1.19}, "ground_state": {"method": "r²SCAN", "program": "dft", "energy_above_hull_meV_per_atom": 13, "band_gap_eV": 0.85, "band_gap_with_spin_orbit_eV": 0.82, "magnetic_order": "none"}, "run_times": {"this_property": ["HSE06 single point with band energies (24 atoms, 40 k-points, bands at 5 k-points): 93 s on 32 vCPUs (AMD EPYC).", "HSE06 single point with band energies (24 atoms, 8 k-points, bands at 1 k-point): 35 s on 16 vCPUs (AMD EPYC).", "HSE06+SOC single point with band energies (24 atoms, 8 k-points, bands at 1 k-point): 2.9 min on 32 vCPUs (AMD EPYC).", "Together these used 2.5 vCPU-hours."]}}